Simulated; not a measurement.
{"formula": "CsNa2Cl3", "space_group": "Immm", "property": "orbital make-up of the electronic states", "method": {"name": "r²SCAN+rVV10, with Löwdin's projections of the states", "program": "our DFT code", "known_error": "In our tests on 61 crystals, our DFT code and VASP agreed within 0.05 eV on a centre and 1 point on a share nine times in ten, but another choice of orbitals often changes a share by 10 to 60% of itself, and typically moves a centre by 0.1 eV, or by 0.3 for an early metal's d and 0.7 for a metal's p."}, "notes": ["Our DFT code projects the states on free atoms' orbitals, made orthogonal by Löwdin's method, and our own script averages over energy, so counts and shares are approximate.", "A shell's centre is the mean energy of the middle 80% of its filled states, over all its element's atoms, and its marks are the means around their 10% and 90% points. Its count includes its share of the bonds, so a formally empty shell has one too.", "Energies are from the valence-band top, and states are counted down to −17 eV. A shell may have gaps between its marks, so its centre is a mean and needn't be a level. Weight in a distant band can pull a mark far out, and the centre too.", "The shares of the highest filled and the lowest empty state are means over any states that are degenerate with them. Those within 0.3 eV can differ, since a flatter band nearby can outweigh that state.", "The empty d shell of Cs isn't projected on, so the other atoms' shares take in part of that weight.", "These states are calculated without spin–orbit coupling, which would split Cs 5p.", "The remaining notes are on the crystal's structure and ground state.", "The gap of a halide in r²SCAN+rVV10 is typically 25 to 35% too narrow, by our tests."], "caution": "Some of these results are doubtful; see the notes after them.", "values": {"filled_shells": {"Cs 5p": {"electrons_per_atom": 6.0, "centre_eV": -5.89, "lower_mark_eV": -6.0, "upper_mark_eV": -5.7}, "Cl 3p": {"electrons_per_atom": 5.8, "centre_eV": -0.77, "lower_mark_eV": -1.5, "upper_mark_eV": -0.2}}, "shares_within_0.3_eV_of_the_valence_band_top_percent": {"Cl 3p": 98, "the rest": 2}, "shares_within_0.3_eV_of_the_conduction_band_bottom_percent": {"Cl 3p": 2, "the rest": 98}, "shares_of_the_highest_filled_state_percent": {"Cl 3p": 98, "the rest": 2}, "shares_of_the_lowest_empty_state_percent": {"the rest": 100}}, "structure": {"cell": {"a": 4.419, "b": 5.528, "c": 14.101}, "sites": [["Cs", "2a", 0, 0, 0], ["Na", "4i", 0, 0, 0.3101], ["Cl", "2c", 0.5, 0.5, 0], ["Cl", "4j", 0.5, 0, 0.1986]], "relaxed_in": "r²SCAN+rVV10", "starting_structure": "a calculated one, made by putting other elements into a structure from the Materials Project or the Crystallography Open Database and relaxing it with the learned potential PET-OMat"}, "ground_state": {"method": "r²SCAN+rVV10", "program": "our DFT code", "energy_above_hull_meV_per_atom": 34, "magnetic_order": "none"}, "notes_on_the_results": {"notes": ["The highest energy at which Cs 5p holds most of the states is −5.63 eV, and the next band begins 3.75 eV above that.", "The rest of the states lies in shells that aren't named, such as most elements' outer s, or in no orbital, as between the atoms. At the conduction-band bottom it is so large that the named shells are a poor description. Most metals' empty p shells aren't projected on, so their neighbours' counts and shares take in part of that weight.", "The remaining notes are on the crystal's structure and ground state.", "Learned potentials relaxed some other structures of this formula and put them higher, and DFT didn't calculate them, so one may still be lower."]}, "run_times": {"this_property": ["Our DFT code, r²SCAN+rVV10 single point with density of states (6 atoms, 6×6×6 k-mesh, 13×13×13 k-mesh for the density of states): 17 s on 16 vCPUs (Intel Xeon)."]}}